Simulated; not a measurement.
{"formula": "CsNbCl6", "space_group": "C2/c", "property": "refractive index and optical absorption", "method": {"name": "r²SCAN+rVV10 by independent particles, moved to HSE06's gap, without excitons, local fields, phonons or spin–orbit coupling", "program": "dft", "known_error": "In our tests on 54 crystals with direct gaps over 1.2 eV, it missed the refractive index measured below the gap by 3% on average, while Abbe numbers were about a quarter too high, and absorption near the edge was often only half the measured."}, "notes": ["The onsets share the error of HSE06's gap. We have no test on such crystals, and in our tests on other compounds of early transition metals HSE06 was usually wider than the measured gap, mostly an edge of absorption, by 0.4 to 1.0 eV.", "Coordinates of k are in the reciprocal axes of the conventional cell.", "The remaining notes are on the crystal's structure and ground state.", "The gap of a halide in r²SCAN+rVV10 is typically 25 to 35% too narrow, by our tests."], "values": {"refractive_index_at_long_wavelengths": 2.01, "electronic_permittivity": 4.06, "refractive_index_at_589_nm": 2.13, "refractive_index_at_589_nm_by_polarisation": {"nearly perpendicular to the ab plane": 2.11, "along b": 2.13, "at 5° from a": 2.14}, "birefringence_at_long_wavelengths": 0.018, "birefringence_at_589_nm": 0.03, "abbe_number": 10, "onset_of_direct_absorption_at_1_per_μm_eV": 3.48, "onset_above_band_gap_eV": 0.08, "onset_of_direct_absorption_at_10_per_μm_eV": 3.56, "direct_absorption_at_589_nm_per_μm": 0, "efficiency_of_an_ideal_solar_cell_0.5_μm_thick_by_direct_absorption_percent": 1.4}, "structure": {"cell": {"a": 12.072, "b": 6.224, "c": 12.191, "beta": 101.36}, "sites": [["Cs", "4e", 0, 0.1054, 0.25], ["Nb", "4c", 0.25, 0.25, 0], ["Cl", "8f", 0.0794, 0.3947, 0.8971], ["Cl", "8f", 0.1508, 0.0597, 0.538], ["Cl", "8f", 0.2147, 0.4159, 0.1645]], "relaxed_in": "r²SCAN+rVV10", "starting_structure": "a calculated one from the Materials Project"}, "ground_state": {"method": "r²SCAN+rVV10", "program": "dft", "energy_above_hull_meV_per_atom": 0, "magnetic_order": "none"}, "notes_on_the_results": {"notes": ["Every transition is moved up by 0.83 eV, which makes the least direct gap 3.41 eV, as in HSE06. That is also its band gap, to within 0.02 eV.", "The transition across r²SCAN+rVV10's least direct gap, at the zone-boundary point k = (0.5, 0.5, −0.5), is forbidden or nearly so: its Kane energy 2|p|²/m is under 0.01 eV. The first transition at that point whose mean Kane energy is 1 eV or more lies 0.51 eV higher.", "The polarisations' onsets lie close together: their spread, from where one reaches 1 per μm to where all do, is 0.03 eV.", "Up to 10 eV, the mean ε₂, smoothed by 0.1 eV, has peaks of 7.4 at 4.1 eV, 0.74 at 5.6 eV, 4.5 at 7.0 eV and 4.4 at 8.3 eV."]}, "run_times": {"this_property": ["HSE06 single point with band energies (16 atoms, 24 k-points, bands at 4 k-points): 35 s on 16 vCPUs (Intel Xeon).", "r²SCAN+rVV10 single point with independent-particle optics (16 atoms, 50 k-points, 154 bands, k·p interpolation between the k-points): 22 s on 16 vCPUs (AMD EPYC).", "r²SCAN+rVV10 single point with independent-particle optics (16 atoms, 50 k-points, 1 k-point for the optics, 45 empty bands): 15 s on 16 vCPUs (AMD EPYC).", "Together these used 19 vCPU-minutes."]}}